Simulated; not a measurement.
{"formula": "Y6RuZn5", "space_group": "Cmmm", "property": "Mössbauer parameters", "of": {"nucleus": "99Ru"}, "method": {"name": "r²SCAN", "program": "dft", "known_error": "In our tests its isomer shifts missed 11 measured ones by 0.06 mm/s on average, of a range of 1.9."}, "notes": ["The parameters are for atoms at rest. Velocities are for the γ ray of 89.4 keV. The coupling is eQVzz, for the excited level's tabulated quadrupole moment Q of +231 mb (Stone, IAEA, INDC(NDS)-0833, 2021).", "The isomer shift is against Ru metal, from the density at the nucleus by a straight line that is fitted to the measured shifts of 11 sites. Four of those are complex ions, which we calculated in salts of our own choice. We haven't compared this nucleus's calculated couplings with measured ones."], "caution": "Some of these results are doubtful; see the notes after them.", "structure": {"cell": {"a": 4.984, "b": 14.928, "c": 7.103}, "sites": [["Y", "4k", 0, 0, 0.2404], ["Y", "8n", 0, 0.3384, 0.2441], ["Ru", "2b", 0.5, 0, 0], ["Zn", "2c", 0.5, 0, 0.5], ["Zn", "4i", 0, 0.1707, 0], ["Zn", "4j", 0, 0.1676, 0.5]], "relaxed_in": "r²SCAN", "starting_structure": "a calculated one from the Alexandria database"}, "values": {"sites": {"Ru": {"isomer_shift_mm_per_s": 0.0, "quadrupole_coupling_mm_per_s": 0.11, "Vzz_1e21_V_per_m2": 1.4, "asymmetry": 0.54, "Vzz_axis": "along b"}}}, "ground_state": {"method": "r²SCAN", "program": "dft", "energy_above_hull_meV_per_atom": 0, "magnetic_order": "none"}, "notes_on_the_results": {"notes": ["At Ru, a coarser mesh of k-points changes the quadrupole coupling by 0.01 mm/s.", "By Löwdin's projections, Ru's d orbitals hold 7.59 electrons, and dxy + dx²−y² − (dxz + dyz)/2 − dz² is +0.02, with z along the axis of Vzz. These counts move charge from anions to cations, so they compare only between sites with like neighbours, and to about 0.03 electron. A positive imbalance makes Vzz more positive, but uneven p orbitals, which aren't counted, often outweigh it."]}, "run_times": {"this_property": ["r²SCAN single point with electric field gradients (12 atoms, 756 k-points): 19 s on 16 vCPUs (AMD EPYC).", "r²SCAN single point with electric field gradients (12 atoms, 320 k-points): 21 s on 4 vCPUs (AMD EPYC).", "r²SCAN single point (12 atoms, 320 k-points): 30 s on 4 vCPUs (AMD EPYC).", "Together these used 8.5 vCPU-minutes."]}}